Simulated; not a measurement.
{"formula": "SrPdAu4", "space_group": "F-43m", "property": "orbital make-up of the electronic states", "method": {"name": "r²SCAN, with Löwdin's projections of the states", "program": "our DFT code", "known_error": "In our tests on 61 crystals, our DFT code and VASP agreed within 0.05 eV on a centre and 1 point on a share nine times in ten, but another choice of orbitals often changes a share by 10 to 60% of itself, and typically moves a centre by 0.1 eV, or by 0.3 for an early metal's d and 0.7 for a metal's p."}, "notes": ["Our DFT code projects the states on free atoms' orbitals, made orthogonal by Löwdin's method, and our own script averages over energy, so counts and shares are approximate.", "A shell's centre is the mean energy of the middle 80% of its filled states, over all its element's atoms, and its marks are the means around their 10% and 90% points. Its count includes its share of the bonds, so a formally empty shell has one too.", "Energies are from the Fermi level, and states are counted down to −12 eV. A shell may have gaps between its marks, so its centre is a mean and needn't be a level. Weight in a distant band can pull a mark far out, and the centre too.", "Densities of states are of both spins, and are converged to about 5%, except beside narrow peaks and in dips. Those at the Fermi level are averaged over about 0.1 eV, so beside a steep edge they take in its tail.", "The empty d shell of Sr is projected on for the shares, and not for the counts.", "The d shell of Sr is wide enough to take in part of the neighbours' states, so its weight at the Fermi level can be too high.", "These states are calculated without spin–orbit coupling, which would split Au 5d."], "caution": "Some of these results are doubtful; see the notes after them.", "values": {"filled_shells": {"Pd 4d": {"electrons_per_atom": 9.7, "centre_eV": -1.5, "lower_mark_eV": -3.0, "upper_mark_eV": -1.1}, "Au 5d": {"electrons_per_atom": 9.7, "centre_eV": -4.57, "lower_mark_eV": -6.3, "upper_mark_eV": -2.8}}, "states_at_the_fermi_level_per_eV_per_atom": 0.22, "mean_states_per_eV_per_atom_in_ranges_from_the_fermi_level": {"−1.5 to 0 eV": 0.97, "−0.3 to 0 eV": 0.21, "0 to 0.3 eV": 0.23, "0 to 1.5 eV": 0.36}, "shares_at_the_fermi_level_percent": {"Au 5d": 16, "Sr 4d": 16, "Pd 4d": 12, "the rest": 57}, "states_at_the_fermi_level_per_eV_per_atom_of_its_element": {"Sr 4d": 0.2, "Pd 4d": 0.15, "Au 5d": 0.051}}, "structure": {"cell": {"a": 7.837}, "sites": [["Sr", "4a", 0, 0, 0], ["Pd", "4c", 0.25, 0.25, 0.25], ["Au", "16e", 0.6244, 0.6244, 0.6244]], "relaxed_in": "r²SCAN", "starting_structure": "a calculated one from the Alexandria database"}, "ground_state": {"method": "r²SCAN", "program": "our DFT code", "energy_above_hull_meV_per_atom": 98, "magnetic_order": "none"}, "notes_on_the_results": {"notes": ["Within 1.5 eV of the Fermi level the density of states, per eV and atom and averaged over about 0.1 eV, is highest (4.08) at −1.40 eV. It stays above half of that from −1.58 to −1.27 eV, which reaches beyond those 1.5 eV. Within 1.5 eV of the Fermi level it is lowest (0.21) at −0.10 eV.", "The rest of the states lies in shells that aren't named, such as most elements' outer s, or in no orbital, as between the atoms. At the Fermi level it is so large that the named shells are a poor description. Most metals' empty p shells aren't projected on, so their neighbours' counts and shares take in part of that weight.", "The remaining notes are on the crystal's structure and ground state.", "The crystal lies 98 meV per atom above another structure of this formula, one built by analogy with a form of EuPdCu₄, in space group P-6m2."]}, "run_times": {"this_property": ["Our DFT code, r²SCAN single point with density of states, 2 runs (6 atoms, 8×8×8 k-mesh, 15×15×15 k-mesh for the density of states): 55 to 56 s each on 4 vCPUs (Intel Xeon).", "Of these, the runs added for the analysis of the shells (methods run: r²SCAN) used 3.7 vCPU-minutes.", "Of these, the runs added for the analysis of the Fermi level (methods run: r²SCAN) used 3.7 vCPU-minutes.", "A calculation may also rest on runs that weren't added for it."]}}